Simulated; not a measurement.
{"series": "The As–Zr system: Hall coefficients", "what_changes": "the structure, and the share of Zr where the formulas differ", "about": "These values are gathered from the members' own records, and the series may have further members that aren't given here. A pair of members is compared in the methods that have both. The methods disagree on it if two put it in opposite orders, each by more than any stated margin, and it's otherwise too close to tell if one is within that margin. Signs are counted likewise. A percentage is null where the mean size is within the margin. Agreement between methods doesn't show that they're right.", "quantities": [{"quantity": "the mean weak-field Hall coefficient at 295 K, for equal mean free paths, in 1e-10 m³/C", "methods_and_checks": ["Plane-wave PAW DFT, on perfect crystals at zero pressure, some of which may really be disordered, or stable only at another pressure or temperature. The main method is r²SCAN. Every method takes the main one's 0 K lattice. The transport is semiclassical, and the scattering isn't calculated: all states are assumed to have equal paths. The mean is a third of the Hall tensor's trace, and is negative for electrons. Our Hall coefficients missed their lab check, which was fixed beforehand for equal paths. In 15 nonmagnetic compounds at room temperature, two of them silicides and none an aluminide, the main method's differed from the measured ones by a median 59%, with one sign wrong, and 5 of 14 elements' signs were wrong too. For equal times the compounds' differed by 57%, with no sign wrong. With the phonons' own scattering they differed by 39%, with no sign wrong, in the 14 that gave a value. Most of the measurements are of films or were read off figures, and three doubtful ones were left out. Other studies of three of our worst misses, which we looked for only afterwards, differ from those used by up to tenfold and lie nearer to ours, so these figures may overstate our errors up to twofold."], "members": [{"member": "ZrAs2 (Pnma)", "note": "The mean Hall coefficient's sign depends on the scattering: r²SCAN's for equal paths is the opposite of that for equal times, and so may be wrong. In r²SCAN its bands' parts of the mean Hall coefficient for equal paths nearly cancel, so unequal scattering could change even its sign. In r²SCAN its ρλ differs 3.1-fold between directions, so a polycrystal's Hall coefficient can lie far from this mean.", "r²SCAN": -16.9, "PBEsol": -15.0, "LAK": -15.1, "HSE06": -0.747, "r²SCAN with spin–orbit coupling": -17.1}, {"member": "ZrAs (Fm-3m)", "note": "Its lattice has imaginary harmonic phonons at 295 K in RPBE, of up to 3.5i meV. Whether the real crystal keeps this structure wasn't calculated. In RPBE the program warned that its phonons hadn't converged with their meshes.", "r²SCAN": -1.98, "PBEsol": -1.77, "LAK": -1.99, "HSE06": -1.81, "r²SCAN with spin–orbit coupling": -1.96}, {"member": "ZrAs (P6_3/mmc)", "r²SCAN": -9.73, "PBEsol": -9.22, "LAK": -9.79, "HSE06": -11.6, "r²SCAN with spin–orbit coupling": -10.9}, {"member": "Zr3As2 (Pnma)", "note": "For a field along at least one axis, the Hall coefficient's sign depends on the scattering. In r²SCAN its bands' parts of the mean Hall coefficient for equal paths nearly cancel, so unequal scattering could change even its sign.", "r²SCAN": -3.53, "PBEsol": -2.65, "LAK": -3.1, "HSE06": -4.82, "r²SCAN with spin–orbit coupling": -4.21}, {"member": "Zr7As4 (C2/m)", "note": "In HSE06 the program warned of a possible lower state, with a gap or unpaired spins, though true metals can get that warning too. None was searched for. For a field along at least one axis, the Hall coefficient's sign depends on the scattering. In r²SCAN its ρλ differs 2.5-fold between directions, so a polycrystal's Hall coefficient can lie far from this mean.", "r²SCAN": 1.71, "PBEsol": 0.464, "LAK": 1.52, "HSE06": 3.19, "r²SCAN with spin–orbit coupling": 2.07}], "agreement": {"margin": 0.05, "all methods": {"on_each_member's_sign": {"agree": 5, "disagree": 0}, "on_each_pair's_order": {"agree": 7, "disagree": 3}}, "PBEsol against r²SCAN": {"on_each_member's_sign": {"agree": 5, "disagree": 0}, "on_each_pair's_order": {"agree": 10, "disagree": 0}, "mean_difference": 0.451, "mean_absolute_difference_as_percent_of_the_mean_size": 14.0, "mean_absolute_difference_in_changes_between_members_as_percent_of_their_mean_size": 15.5}, "LAK against r²SCAN": {"on_each_member's_sign": {"agree": 5, "disagree": 0}, "on_each_pair's_order": {"agree": 10, "disagree": 0}, "mean_difference": 0.394, "mean_absolute_difference_as_percent_of_the_mean_size": 7.4, "mean_absolute_difference_in_changes_between_members_as_percent_of_their_mean_size": 9.9}, "HSE06 against r²SCAN": {"on_each_member's_sign": {"agree": 5, "disagree": 0}, "on_each_pair's_order": {"agree": 7, "disagree": 3}, "mean_difference": 2.93, "mean_absolute_difference_as_percent_of_the_mean_size": 61.9, "mean_absolute_difference_in_changes_between_members_as_percent_of_their_mean_size": 86.3}, "r²SCAN with spin–orbit coupling against r²SCAN": {"on_each_member's_sign": {"agree": 5, "disagree": 0}, "on_each_pair's_order": {"agree": 10, "disagree": 0}, "mean_difference": -0.334, "mean_absolute_difference_as_percent_of_the_mean_size": 7.2, "mean_absolute_difference_in_changes_between_members_as_percent_of_their_mean_size": 8.4}}}, {"quantity": "the mean weak-field Hall coefficient at 295 K, for equal relaxation times, in 1e-10 m³/C", "methods_and_checks": ["Plane-wave PAW DFT, on perfect crystals at zero pressure, some of which may really be disordered, or stable only at another pressure or temperature. The main method is r²SCAN. Every method takes the main one's 0 K lattice. The transport is semiclassical, and the scattering isn't calculated: all states are assumed to have equal times. The mean is a third of the Hall tensor's trace, and is negative for electrons. Our Hall coefficients missed their lab check, which was fixed beforehand for equal paths. In 15 nonmagnetic compounds at room temperature, two of them silicides and none an aluminide, the main method's differed from the measured ones by a median 59%, with one sign wrong, and 5 of 14 elements' signs were wrong too. For equal times the compounds' differed by 57%, with no sign wrong. With the phonons' own scattering they differed by 39%, with no sign wrong, in the 14 that gave a value. Most of the measurements are of films or were read off figures, and three doubtful ones were left out. Other studies of three of our worst misses, which we looked for only afterwards, differ from those used by up to tenfold and lie nearer to ours, so these figures may overstate our errors up to twofold."], "members": [{"member": "ZrAs2 (Pnma)", "note": "The mean Hall coefficient's sign depends on the scattering: r²SCAN's for equal paths is the opposite of that for equal times, and so may be wrong. In r²SCAN its bands' parts of the mean Hall coefficient for equal paths nearly cancel, so unequal scattering could change even its sign. In r²SCAN its ρλ differs 3.1-fold between directions, so a polycrystal's Hall coefficient can lie far from this mean.", "r²SCAN": 7.96, "PBEsol": 2.12, "LAK": 6.49, "HSE06": 23.5, "r²SCAN with spin–orbit coupling": 7.32}, {"member": "ZrAs (Fm-3m)", "note": "Its lattice has imaginary harmonic phonons at 295 K in RPBE, of up to 3.5i meV. Whether the real crystal keeps this structure wasn't calculated. In RPBE the program warned that its phonons hadn't converged with their meshes.", "r²SCAN": -2.24, "PBEsol": -1.95, "LAK": -2.25, "HSE06": -1.91, "r²SCAN with spin–orbit coupling": -2.19}, {"member": "ZrAs (P6_3/mmc)", "r²SCAN": -13.8, "PBEsol": -13.5, "LAK": -13.4, "HSE06": -16.1, "r²SCAN with spin–orbit coupling": -13.4}, {"member": "Zr3As2 (Pnma)", "note": "For a field along at least one axis, the Hall coefficient's sign depends on the scattering. In r²SCAN its bands' parts of the mean Hall coefficient for equal paths nearly cancel, so unequal scattering could change even its sign.", "r²SCAN": -12.0, "PBEsol": -9.04, "LAK": -12.2, "HSE06": -13.3, "r²SCAN with spin–orbit coupling": -14.1}, {"member": "Zr7As4 (C2/m)", "note": "In HSE06 the program warned of a possible lower state, with a gap or unpaired spins, though true metals can get that warning too. None was searched for. For a field along at least one axis, the Hall coefficient's sign depends on the scattering. In r²SCAN its ρλ differs 2.5-fold between directions, so a polycrystal's Hall coefficient can lie far from this mean.", "r²SCAN": 4.69, "PBEsol": 3.06, "LAK": 5.25, "HSE06": 6.66, "r²SCAN with spin–orbit coupling": 4.7}], "agreement": {"margin": 0.05, "all methods": {"on_each_member's_sign": {"agree": 5, "disagree": 0}, "on_each_pair's_order": {"agree": 8, "disagree": 2}}, "PBEsol against r²SCAN": {"on_each_member's_sign": {"agree": 5, "disagree": 0}, "on_each_pair's_order": {"agree": 9, "disagree": 1}, "mean_difference": -0.784, "mean_absolute_difference_as_percent_of_the_mean_size": 27.1, "mean_absolute_difference_in_changes_between_members_as_percent_of_their_mean_size": 32.4}, "LAK against r²SCAN": {"on_each_member's_sign": {"agree": 5, "disagree": 0}, "on_each_pair's_order": {"agree": 10, "disagree": 0}, "mean_difference": -0.144, "mean_absolute_difference_as_percent_of_the_mean_size": 6.5, "mean_absolute_difference_in_changes_between_members_as_percent_of_their_mean_size": 7.7}, "HSE06 against r²SCAN": {"on_each_member's_sign": {"agree": 5, "disagree": 0}, "on_each_pair's_order": {"agree": 10, "disagree": 0}, "mean_difference": 2.85, "mean_absolute_difference_as_percent_of_the_mean_size": 52.7, "mean_absolute_difference_in_changes_between_members_as_percent_of_their_mean_size": 64.7}, "r²SCAN with spin–orbit coupling against r²SCAN": {"on_each_member's_sign": {"agree": 5, "disagree": 0}, "on_each_pair's_order": {"agree": 9, "disagree": 1}, "mean_difference": -0.456, "mean_absolute_difference_as_percent_of_the_mean_size": 7.9, "mean_absolute_difference_in_changes_between_members_as_percent_of_their_mean_size": 9.5}}}, {"quantity": "the transverse magnetoresistance at 295 K, in 10 T and for a path of 10 nm, in %", "methods_and_checks": ["Plane-wave PAW DFT, on perfect crystals at zero pressure, some of which may really be disordered, or stable only at another pressure or temperature. The main method is r²SCAN. Every method takes the main one's 0 K lattice. The transport is semiclassical, and the scattering isn't calculated: all states are assumed to have equal paths. It's a mean over three axes at right angles, and has no lab check."], "members": [{"member": "ZrAs2 (Pnma)", "r²SCAN": 4.4, "PBEsol": 4.5, "LAK": 4.4, "HSE06": 3.5, "r²SCAN with spin–orbit coupling": 4.2}, {"member": "ZrAs (Fm-3m)", "note": "Its lattice has imaginary harmonic phonons at 295 K in RPBE, of up to 3.5i meV. Whether the real crystal keeps this structure wasn't calculated. In RPBE the program warned that its phonons hadn't converged with their meshes.", "r²SCAN": 0.42, "PBEsol": 0.46, "LAK": 0.41, "HSE06": 0.41, "r²SCAN with spin–orbit coupling": 0.41}, {"member": "ZrAs (P6_3/mmc)", "r²SCAN": 4.0, "PBEsol": 4.1, "LAK": 4.0, "HSE06": 4.4, "r²SCAN with spin–orbit coupling": 3.9}, {"member": "Zr3As2 (Pnma)", "r²SCAN": 5.3, "PBEsol": 5.2, "LAK": 5.2, "HSE06": 5.1, "r²SCAN with spin–orbit coupling": 5.7}, {"member": "Zr7As4 (C2/m)", "note": "In HSE06 the program warned of a possible lower state, with a gap or unpaired spins, though true metals can get that warning too. None was searched for.", "r²SCAN": 4.3, "PBEsol": 4.3, "LAK": 4.2, "HSE06": 4.0, "r²SCAN with spin–orbit coupling": 4.1}], "agreement": {"margin": 0.01, "all methods": {"on_each_member's_sign": {"agree": 5, "disagree": 0}, "on_each_pair's_order": {"agree": 7, "disagree": 3}}, "PBEsol against r²SCAN": {"on_each_member's_sign": {"agree": 5, "disagree": 0}, "on_each_pair's_order": {"agree": 10, "disagree": 0}, "mean_difference": 0.028, "mean_absolute_difference_as_percent_of_the_mean_size": 1.8, "mean_absolute_difference_in_changes_between_members_as_percent_of_their_mean_size": 4.9}, "LAK against r²SCAN": {"on_each_member's_sign": {"agree": 5, "disagree": 0}, "on_each_pair's_order": {"agree": 10, "disagree": 0}, "mean_difference": -0.042, "mean_absolute_difference_as_percent_of_the_mean_size": 1.1, "mean_absolute_difference_in_changes_between_members_as_percent_of_their_mean_size": 3.0}, "HSE06 against r²SCAN": {"on_each_member's_sign": {"agree": 5, "disagree": 0}, "on_each_pair's_order": {"agree": 7, "disagree": 3}, "mean_difference": -0.202, "mean_absolute_difference_as_percent_of_the_mean_size": 9.8, "mean_absolute_difference_in_changes_between_members_as_percent_of_their_mean_size": 28.4}, "r²SCAN with spin–orbit coupling against r²SCAN": {"on_each_member's_sign": {"agree": 5, "disagree": 0}, "on_each_pair's_order": {"agree": 10, "disagree": 0}, "mean_difference": -0.022, "mean_absolute_difference_as_percent_of_the_mean_size": 4.9, "mean_absolute_difference_in_changes_between_members_as_percent_of_their_mean_size": 13.7}}}]}